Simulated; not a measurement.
{"formula": "La2Au3Ge", "space_group": "Fmmm", "property": "Mössbauer parameters", "of": {"nucleus": "197Au"}, "method": {"name": "r²SCAN", "program": "dft", "known_error": "Those of linear gold(I) were 11 to 38% too small, and those of square-planar gold(III) up to 1.9 mm/s off, most of all where the measured one is near zero."}, "notes": ["Spin–orbit coupling is left out, which can move the gradients at and beside Au. In our tests it moved some heavy elements' by next to nothing, and Bi's in Bi₂Se₃ by over half.", "The line was fitted to shifts from −1.47 to +2.45 mm/s, so one outside that range may be further off."], "structure": {"cell": {"a": 7.774, "b": 9.267, "c": 16.074}, "sites": [["La", "8f", 0.25, 0.25, 0.25], ["La", "8g", 0.2368, 0, 0], ["Au", "8i", 0, 0, 0.1725], ["Au", "16m", 0, 0.2412, 0.4143], ["Ge", "8i", 0, 0, 0.3353]], "relaxed_in": "r²SCAN", "starting_structure": "a calculated one from the Alexandria database"}, "values": {"sites": {"Au1": {"isomer_shift_mm_per_s": null, "quadrupole_splitting_mm_per_s": 4.31, "Vzz_1e21_V_per_m2": 40.1, "asymmetry": 0.28, "Vzz_axis": "along a"}, "Au2": {"isomer_shift_mm_per_s": null, "quadrupole_splitting_mm_per_s": 4.63, "Vzz_1e21_V_per_m2": 43.0, "asymmetry": 0.3, "Vzz_axis": "along a"}}}, "ground_state": {"method": "r²SCAN", "program": "dft", "energy_above_hull_meV_per_atom": 18, "magnetic_order": "none"}, "notes_on_the_results": {"notes": ["The parameters are for atoms at rest. Velocities are for the γ ray of 77.3 keV. The splitting has the sign of eQVzz, for the ground level's tabulated quadrupole moment Q of +547 mb (Stone, IAEA, INDC(NDS)-0833, 2021). A site's number counts its element's sites in the structure's order.", "At Au1 the isomer shift comes out as +4.85 mm/s.", "At Au2 the isomer shift comes out as +4.88 mm/s.", "By Löwdin's projections in the DFT code, Au1's d orbitals hold 9.61 electrons, and dxy + dx²−y² − (dxz + dyz)/2 − dz² is −0.04, with z along the axis of Vzz; Au2's d orbitals hold 9.61 electrons, and dxy + dx²−y² − (dxz + dyz)/2 − dz² is −0.03, with z along the axis of Vzz. These counts move charge from anions to cations, so they compare only between sites with like neighbours, and to about 0.03 electron. A positive imbalance makes Vzz more positive, but uneven p orbitals, which aren't counted, often outweigh it.", "The isomer shift is against a source in Pt, from the density at the nucleus by a straight line that is fitted to the measured shifts of 12 sites. It misses those by nearly a fifth of their range, so the shift isn't given as a value."]}, "run_times": {"this_property": ["r²SCAN single point with electric field gradients (12 atoms, 720 k-points): 2.3 min on 4 vCPUs (Intel Xeon).", "r²SCAN single point with electric field gradients on a coarser k-mesh as a check (12 atoms, 297 k-points): 65 s on 4 vCPUs (Intel Xeon).", "r²SCAN single point (12 atoms, 297 k-points): 51 s on 4 vCPUs (AMD EPYC).", "Together these used 17 vCPU-minutes."]}}